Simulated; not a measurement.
{"material": "amorphous SiO₂/largely crystalline HfO₂ with an oxide layer of 75% Sc and 25% La", "family": "dipole layers between amorphous silica and largely crystalline hafnia", "design": {"dopant": "La", "codopant": "Sc", "share": 75}, "added_cations_1e14_per_cm2": {"La": 1.81, "Sc": 5.44}, "method": "Learned potentials made this structure. NEP89 quenched the two films, and PET-MAD relaxed them, and then, with every mass set to 25 u, melted the middle of the stack at 5000 K, held it at 3200 K for 4.5 ps, cooled it to 1400 K in 9 ps and then to 100 K, and relaxed it. r²SCAN at 500 eV (PAW, Γ point, dipole correction) then relaxed it for up to 12 steps, towards 0.12 eV/Å. Atoms tagged 0 stayed where the potentials put them, and those tagged 2 moved as one body. The undoped stacks' and crystalline oxides' values were calculated beforehand in the DFT code, with the same PAW files. A threshold shift is the vacuum step of a blank, which is the same stack with a layer of HfO₂, less this stack's.", "check_against_measurements": "This method missed its check: for six elements, differences between mean shifts were 0.32 V off, where 0.25 was allowed and predicting no change gives 0.44. That supports a large change's direction, and not its size. The other quantities are unchecked. Measured with Sc alone, in other stacks: −0.05 V for a whole film of its oxide, with fixed charge taken out (Adachi et al., ECS Transactions 11(4), 157, 2007).", "limits": "There is no silicon channel, gate metal or fixed charge, and the layer was put at the interface by hand. The potentials have no explicit long-range electrostatics. PET-MAD's energies favour large dipoles more than r²SCAN's do, so it probably exaggerates differences between layers. The slab's free faces can set its gap. The melt's height is fixed by an assumed volume for each oxide, which the added thickness mostly repeats.", "note": "This is one small glass. Its step scatters from glass to glass by 0.6 to 1.2 V, depending on the layer, so only the mean of many is a prediction. A state's shares are as the DFT code divides it among the atoms, and another division would give other shares.", "zero_of_the_shifts": "The blank only adds HfO₂ to HfO₂, which should shift nothing, yet its vacuum step lies 0.26 ± 0.05 V from that of the stack with no layer, for an unknown cause. So the zero of these shifts is unsure by about that much, and those from the blank were mostly more negative than the measured ones.", "threshold_shift_of_all_cells_V": {"mean": -0.344, "standard_error": 0.061, "cells": 128, "mean_from_the_stack_with_no_layer": -0.079}, "r2SCAN": {"vacuum_step_hafnia_less_silica_eV": -0.12, "slab_gap_eV": 3.775, "highest_filled_state_shares": {"O": 0.94, "Si": 0.0, "Hf": 0.02, "Sc": 0.04, "La": 0.0}, "lowest_empty_state_shares": {"O": 0.09, "Si": 0.01, "Hf": 0.01, "Sc": 0.01, "La": 0.88}, "threshold_shift_V": -1.671, "largest_force_left_eV_per_angstrom": 0.075, "dopants": {"La": {"effective_coordination_number": 5.08, "oxygen_bond_angstrom": 2.441, "share_of_its_oxygens_on_Si": 0.7, "share_of_its_oxygens_on_Hf": 0.3}, "Sc": {"effective_coordination_number": 4.96, "oxygen_bond_angstrom": 2.075, "share_of_its_oxygens_on_Si": 0.29, "share_of_its_oxygens_on_Hf": 0.62}}, "Si_O_Si_bridges": 42, "oxygens_on_one_Si": 12, "O_O_bonds": 0}, "structure_from_the_learned_potentials": {"cell_angstrom": [10.5, 10.5, 29.0], "elements": "O O Si O Si O Si O O O O Si O Si O O Si O O O O O O Si O O O O Si O O O Si Si Si O O Si O O Si O Si O O Si Si O O Si O Si Si O Si Si O O O O O O O O O O O Si O O Si Si Hf O O Hf O Hf Hf O O O O O O Hf O Hf O O O O O Hf Hf O Hf Hf O O Hf Hf O O Hf Hf Hf O O Hf O Hf O O O O O O Hf Hf O O O Hf O Hf O O O O O O O O O O O O Hf O O O Hf Hf O O O Sc La O O O O O O La Sc Sc Sc O O Sc Sc O", "tags": "11100011000100101010111111001111011110100100110001010000101110011011010122222211221222221121222212211121121121211122221212121121112111112112112111111111111111111111", "positions_angstrom": [[3.51, 9.723, 9.637], [3.152, 5.958, 10.041], [3.402, 6.456, 11.599], [10.055, 2.446, 9.041], [4.059, 4.326, 6.091], [10.076, 6.903, 7.882], [6.98, 5.059, 15.234], [0.557, 2.799, 11.553], [9.13, 8.247, 6.004], [6.52, 6.773, 7.846], [8.006, 0.011, 5.936], [4.575, 9.083, 10.676], [5.602, 4.932, 6.025], [1.937, 6.441, 5.783], [0.729, 7.599, 9.814], [5.473, 0.71, 6.673], [6.389, 5.615, 12.186], [7.048, 4.171, 8.078], [6.948, 7.08, 12.369], [9.766, 10.467, 7.789], [8.97, 0.486, 10.282], [5.599, 8.09, 9.95], [3.799, 8.081, 11.706], [3.025, 0.761, 9.47], [4.77, 4.05, 9.629], [9.754, 8.746, 11.476], [3.003, 5.303, 5.245], [2.064, 6.485, 7.408], [9.16, 10.237, 11.682], [6.603, 4.752, 13.6], [1.981, 3.664, 9.502], [4.705, 5.599, 12.187], [3.913, 1.186, 6.517], [9.667, 7.476, 10.454], [6.367, 3.838, 9.639], [3.9, 1.684, 10.452], [2.195, 6.156, 12.595], [9.46, 9.825, 6.299], [6.9, 4.869, 10.81], [7.665, 1.368, 8.13], [1.809, 9.397, 6.04], [8.249, 7.712, 9.632], [6.841, 5.403, 7.022], [6.835, 9.361, 8.049], [7.852, 10.114, 12.549], [0.895, 2.549, 9.978], [6.793, 7.977, 8.904], [0.389, 10.054, 5.515], [3.007, 0.001, 5.808], [5.291, 1.559, 11.281], [3.948, 2.685, 5.798], [3.316, 4.561, 9.169], [1.074, 7.456, 8.243], [0.328, 6.162, 5.478], [9.141, 1.09, 8.805], [9.542, 6.713, 6.356], [1.887, 3.474, 15.209], [3.537, 4.511, 7.571], [1.498, 1.03, 9.902], [6.438, 2.32, 10.347], [9.737, 6.235, 11.467], [3.166, 1.264, 7.963], [1.465, 8.93, 7.603], [1.829, 1.436, 13.602], [7.481, 6.629, 15.326], [2.218, 7.992, 5.278], [10.34, 0.414, 12.609], [0.411, 1.916, 12.903], [8.254, 5.712, 6.242], [3.785, 1.612, 15.238], [6.946, 0.243, 7.179], [2.185, 1.888, 15.202], [9.836, 8.842, 23.318], [2.833, 2.345, 21.749], [8.082, 4.749, 23.745], [8.085, 0.935, 22.23], [9.831, 2.347, 21.746], [4.584, 0.935, 22.233], [4.577, 5.341, 18.269], [4.933, 3.729, 19.406], [2.833, 7.593, 21.733], [1.085, 9.987, 23.75], [8.079, 1.094, 20.094], [8.088, 9.991, 23.75], [9.835, 5.066, 21.93], [6.335, 8.844, 23.322], [6.333, 10.32, 21.94], [1.086, 6.18, 22.213], [8.0, 6.515, 20.154], [10.054, 5.603, 14.591], [4.581, 9.99, 23.755], [0.847, 8.981, 19.393], [9.84, 7.593, 21.73], [2.835, 3.598, 23.331], [6.334, 3.602, 23.326], [8.082, 2.305, 23.702], [2.815, 2.745, 19.564], [9.833, 3.599, 23.328], [9.836, 10.32, 21.934], [9.83, 6.514, 17.997], [4.553, 0.031, 18.595], [10.11, 3.888, 15.536], [4.586, 2.303, 23.706], [6.148, 6.656, 17.909], [6.35, 7.741, 19.654], [1.085, 0.934, 22.228], [9.908, 2.626, 19.384], [1.126, 6.506, 20.048], [1.084, 7.544, 23.688], [9.74, 7.562, 19.65], [1.085, 4.743, 23.746], [6.443, 8.093, 16.372], [2.898, 4.186, 18.06], [2.924, 9.353, 17.964], [6.335, 5.066, 21.925], [8.087, 7.551, 23.684], [6.33, 2.346, 21.746], [2.836, 5.063, 21.932], [2.703, 7.974, 19.646], [8.085, 6.184, 22.211], [6.117, 9.244, 18.069], [4.586, 4.747, 23.746], [8.187, 8.939, 19.59], [2.834, 8.842, 23.32], [1.045, 3.769, 19.792], [7.988, 10.395, 18.264], [1.08, 2.3, 23.703], [3.055, 6.754, 18.095], [1.213, 0.927, 16.054], [4.667, 6.382, 20.06], [6.336, 7.596, 21.732], [4.512, 8.996, 19.953], [6.331, 1.214, 18.115], [1.135, 1.223, 19.916], [9.897, 8.244, 14.174], [9.754, 0.918, 18.055], [4.588, 7.55, 23.684], [2.942, 1.333, 18.122], [6.56, 2.534, 19.675], [2.834, 10.318, 21.937], [8.158, 3.588, 19.355], [4.567, 1.262, 20.15], [4.585, 6.182, 22.211], [1.193, 0.097, 18.097], [10.431, 3.651, 17.507], [4.489, 8.276, 15.869], [0.636, 8.997, 16.571], [1.146, 5.284, 18.192], [4.232, 3.788, 14.185], [8.107, 4.047, 15.732], [1.281, 6.38, 16.288], [5.29, 10.343, 11.464], [8.324, 8.953, 16.79], [6.518, 9.217, 14.656], [9.998, 2.595, 14.01], [4.438, 9.985, 14.128], [2.521, 7.948, 16.356], [0.289, 6.604, 13.096], [0.63, 9.836, 14.722], [5.118, 2.12, 12.765], [5.497, 4.791, 15.945], [9.925, 7.297, 16.163], [7.876, 8.387, 13.513], [2.335, 9.034, 14.469]]}, "structure_after_r2SCAN": {"cell_angstrom": [10.5, 10.5, 29.0], "elements": "O O Si O Si O Si O O O O Si O Si O O Si O O O O O O Si O O O O Si O O O Si Si Si O O Si O O Si O Si O O Si Si O O Si O Si Si O Si Si O O O O O O O O O O O Si O O Si Si Hf O O Hf O Hf Hf O O O O O O Hf O Hf O O O O O Hf Hf O Hf Hf O O Hf Hf O O Hf Hf Hf O O Hf O Hf O O O O O O Hf Hf O O O Hf O Hf O O O O O O O O O O O O Hf O O O Hf Hf O O O Sc La O O O O O O La Sc Sc Sc O O Sc Sc O", "tags": "11100011000100101010111111001111011110100100110001010000101110011011010122222211221222221121222212211121121121211122221212121121112111112112112111111111111111111111", "positions_angstrom": [[3.48, 9.709, 9.614], [3.162, 5.958, 10.01], [3.423, 6.435, 11.571], [10.055, 2.446, 9.041], [4.059, 4.326, 6.091], [10.076, 6.903, 7.882], [7.005, 5.13, 15.15], [0.518, 2.85, 11.514], [9.13, 8.247, 6.004], [6.52, 6.773, 7.846], [8.006, 0.011, 5.936], [4.555, 9.062, 10.636], [5.602, 4.932, 6.025], [1.937, 6.441, 5.783], [0.749, 7.581, 9.807], [5.473, 0.71, 6.673], [6.416, 5.618, 12.123], [7.048, 4.171, 8.078], [6.939, 7.096, 12.258], [9.766, 10.467, 7.789], [8.946, 0.507, 10.269], [5.565, 8.066, 9.904], [3.788, 8.063, 11.672], [3.014, 0.755, 9.469], [4.771, 4.027, 9.624], [9.825, 8.8, 11.395], [3.003, 5.303, 5.245], [2.064, 6.485, 7.408], [9.168, 10.246, 11.65], [6.642, 4.769, 13.532], [1.99, 3.657, 9.483], [4.736, 5.581, 12.117], [3.913, 1.186, 6.517], [9.674, 7.494, 10.44], [6.369, 3.819, 9.622], [3.901, 1.67, 10.441], [2.242, 6.095, 12.577], [9.46, 9.825, 6.299], [6.926, 4.848, 10.769], [7.665, 1.368, 8.13], [1.809, 9.397, 6.04], [8.252, 7.735, 9.62], [6.841, 5.403, 7.022], [6.835, 9.361, 8.049], [7.848, 10.09, 12.478], [0.893, 2.56, 9.963], [6.793, 7.977, 8.904], [0.389, 10.054, 5.515], [3.007, 0.001, 5.808], [5.305, 1.531, 11.243], [3.948, 2.685, 5.798], [3.325, 4.553, 9.166], [1.074, 7.456, 8.243], [0.328, 6.162, 5.478], [9.141, 1.09, 8.805], [9.542, 6.713, 6.356], [1.897, 3.546, 15.082], [3.537, 4.511, 7.571], [1.493, 1.037, 9.908], [6.441, 2.297, 10.309], [9.732, 6.273, 11.465], [3.166, 1.264, 7.963], [1.465, 8.93, 7.603], [1.833, 1.508, 13.494], [7.478, 6.709, 15.196], [2.218, 7.992, 5.278], [10.32, 0.459, 12.573], [0.387, 1.963, 12.856], [8.254, 5.712, 6.242], [3.777, 1.665, 15.144], [6.946, 0.243, 7.179], [2.186, 1.96, 15.093], [9.875, 8.999, 23.14], [2.871, 2.502, 21.571], [8.12, 4.906, 23.567], [8.124, 1.092, 22.052], [9.869, 2.504, 21.568], [4.622, 1.092, 22.055], [4.597, 5.477, 18.11], [4.967, 3.876, 19.242], [2.872, 7.749, 21.555], [1.123, 10.144, 23.572], [8.096, 1.227, 19.905], [8.126, 10.148, 23.573], [9.873, 5.222, 21.752], [6.374, 9.0, 23.144], [6.372, 10.476, 21.763], [1.125, 6.337, 22.035], [8.03, 6.679, 19.978], [9.992, 5.654, 14.463], [4.62, 10.147, 23.578], [0.887, 9.112, 19.25], [9.878, 7.75, 21.552], [2.874, 3.755, 23.153], [6.372, 3.758, 23.148], [8.121, 2.462, 23.524], [2.855, 2.882, 19.399], [9.871, 3.756, 23.15], [9.874, 10.476, 21.756], [9.866, 6.627, 17.868], [4.574, 0.165, 18.432], [10.118, 3.973, 15.436], [4.624, 2.46, 23.528], [6.182, 6.778, 17.762], [6.399, 7.886, 19.488], [1.123, 1.091, 22.05], [9.934, 2.757, 19.24], [1.168, 6.644, 19.879], [1.123, 7.701, 23.511], [9.783, 7.718, 19.492], [1.123, 4.9, 23.568], [6.425, 8.2, 16.24], [2.928, 4.312, 17.894], [2.941, 9.477, 17.805], [6.373, 5.223, 21.747], [8.126, 7.707, 23.506], [6.368, 2.502, 21.568], [2.875, 5.22, 21.754], [2.754, 8.096, 19.477], [8.124, 6.34, 22.033], [6.138, 9.38, 17.894], [4.624, 4.904, 23.569], [8.232, 9.085, 19.367], [2.873, 8.998, 23.143], [1.082, 3.903, 19.638], [8.009, 10.549, 18.055], [1.119, 2.457, 23.525], [3.052, 6.866, 17.918], [1.21, 1.006, 15.931], [4.674, 6.544, 19.883], [6.375, 7.753, 21.554], [4.549, 9.149, 19.784], [6.351, 1.353, 17.919], [1.159, 1.36, 19.761], [9.906, 8.296, 14.063], [9.78, 1.041, 17.888], [4.626, 7.706, 23.506], [2.957, 1.464, 17.966], [6.592, 2.668, 19.496], [2.873, 10.474, 21.759], [8.189, 3.723, 19.19], [4.609, 1.412, 19.968], [4.623, 6.339, 22.034], [1.213, 0.22, 17.97], [10.46, 3.771, 17.383], [4.467, 8.375, 15.749], [0.623, 9.083, 16.458], [1.18, 5.411, 18.065], [4.264, 3.821, 14.119], [8.111, 4.117, 15.685], [1.264, 6.481, 16.09], [5.296, 10.317, 11.398], [8.322, 9.077, 16.574], [6.472, 9.24, 14.489], [9.974, 2.613, 13.976], [4.406, 10.045, 14.005], [2.494, 8.053, 16.214], [0.344, 6.663, 13.067], [0.592, 9.913, 14.615], [5.14, 2.09, 12.722], [5.509, 4.894, 15.847], [9.908, 7.404, 16.05], [7.873, 8.362, 13.45], [2.29, 9.102, 14.326]]}, "run_times": ["melt and quench of 2 cells with the learned potential PET-MAD, 64 runs (164 atoms): 1,986 to 5,424 s each on 4 vCPUs (AMD EPYC, Intel Xeon).", "r²SCAN relaxation, 128 runs (164 atoms): 110 to 802 s each on 16 vCPUs (AMD EPYC, Intel Xeon).", "HSE06 single point, 4 runs (164 atoms): 373 to 626 s each on 16 vCPUs (AMD EPYC, Intel Xeon)."]}